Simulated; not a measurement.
{"formula": "GeTe", "space_group": "R3m", "property": "a dopant's or impurity's charge states, levels and formation energy", "of": {"defect": "Pd on Ge's site"}, "series": ["Guests on Ge's site in GeTe (R3m)", "Pd on Ge's site in different crystals"], "results": {"r²SCAN+rVV10": {"method": {"name": "r²SCAN+rVV10 supercell at one k-point, searched from several starting structures in PBEsol, corrected for its size, and set against HSE06's band edges, with the energies of the states that are stable or nearly so from a larger supercell of 100 atoms at four k-points", "program": "VASP 6.6.1 for the supercells and the alignment of the band edges, and our DFT code for the host's permittivities, gap in HSE06 and competing phases, with our own scripts for the search, the relaxations and the size correction", "known_error": "As it's run here, against 33 measured levels of 4d and 5d metals on a site (21 in Si or Ge), this method was 0.18 eV off on average, or 14% of the gap (35% at worst), and mostly too high, where guessing mid-gap is 26% off. Any that it didn't find in the gap (5) count as at its edge. That passed our mark. For impurities of all sorts it missed our pass mark in Ge, since it lacked over a fifth of the levels and it often mistook the change from one guest to another: 29 levels were 24% of the gap off on average, and mostly too high. The tests of the method as it's run here weren't blind: the calculation, and our rules for which values count, were refined after results on those cases had been seen, though nothing was fitted to them. Formation energies were checked only for 8 interstitial 3d metals in Si, and were 0.43 eV (16%) from measured ones on average, and mostly too low.", "formation_energies": "They are VASP's, all lowered by 0.01 eV, which is our DFT code's difference from it on single points at a charge of −2, each with its own elements. That is because VASP's PAW files here are lighter."}, "values": {"host_band_gap_in_HSE06_eV": 0.72, "stable_charges": null, "transition_levels": [{"charges": "0/-1", "above_valence_band_eV": null, "below_conduction_band_eV": null}, {"charges": "-1/-2", "above_valence_band_eV": null, "below_conduction_band_eV": null}], "formation_energy_with_fermi_level_at_valence_band_top_eV": {"0": 1.29, "-1": 1.36, "-2": null}, "formation_energy_with_fermi_level_in_mid_gap_eV": null, "growth_for_these_energies": {"favours_the_defect": "most", "chemical_potentials_from_elements_at_0_K_eV": {"Pd": -0.95, "Ge": -0.02}, "in_equilibrium_with": ["solid PdGe₂Te₄ (structure by analogy)", "solid PdGeTe (structure by analogy)"]}, "unpaired_electrons": {"0": null, "-1": 1, "-2": 0}}, "bader_charges": {"method": "Bader's partition of r²SCAN+rVV10's density in our DFT code, on VASP's structures and spins, in units of e. They are usually much smaller than formal charges.", "by_the_cell's_charge": {"0": {"guest": 0.02, "atom_that_it_replaces": 0.39, "nearest_neighbours": [{"element": "Te", "count": 6, "mean_charge": -0.33, "in_the_perfect_crystal": -0.39}]}, "−1": {"guest": -0.06, "atom_that_it_replaces": 0.39, "nearest_neighbours": [{"element": "Te", "count": 6, "mean_charge": -0.36, "in_the_perfect_crystal": -0.39}]}, "−2": {"guest": -0.16, "atom_that_it_replaces": 0.39, "nearest_neighbours": [{"element": "Te", "count": 6, "mean_charge": -0.37, "in_the_perfect_crystal": -0.39}]}}}, "second_code": {"method": "Our DFT code repeated the stable states in r²SCAN+rVV10 as single points on VASP's structures and spins, with its own PAW files and its own energies of the elements. It then searched each for a lower electronic state, with the spin free and the atoms held. The structures, the band edges, any change in a larger supercell and any hydrogen-like estimate are taken from the first calculation, so those aren't checked.", "search_by_charge": {"0": "It found no state more than 0.05 eV lower.", "−1": "It found no state more than 0.05 eV lower.", "−2": "It found no state more than 0.05 eV lower."}}}, "HSE06": {"method": {"name": "HSE06 supercell at one k-point, with the atoms relaxed from where r²SCAN+rVV10 left them after a search in PBEsol, and corrected for its size, with r²SCAN+rVV10's changes of energy in a larger supercell of 100 atoms at four k-points", "program": "Our DFT code, after the semilocal runs in VASP 6.6.1, with our own scripts for the search, the relaxations and the size correction", "known_error": "As it's run here, against 33 measured levels of 4d and 5d metals on a site (21 in Si or Ge), this method was 0.12 eV off on average, or 10% of the gap (32% at worst), and mostly too high, where guessing mid-gap is 26% off. Any that it didn't find in the gap (6) count as at its edge. That passed our mark. For impurities of all sorts it missed our pass mark in Ge, since it lacked over a fifth of the levels and it often mistook the change from one guest to another: 30 levels were 24% of the gap off on average, and mostly too high. The tests of the method as it's run here weren't blind: the calculation, and our rules for which values count, were refined after results on those cases had been seen, though nothing was fitted to them."}, "values": {"host_band_gap_eV": 0.72, "stable_charges": null, "transition_levels": [{"charges": "0/-1", "above_valence_band_eV": null, "below_conduction_band_eV": null}, {"charges": "-1/-2", "above_valence_band_eV": null, "below_conduction_band_eV": null}]}}, "DD-RSH-CAM": {"method": {"name": "DD-RSH-CAM supercell at one k-point, with the atoms relaxed from where r²SCAN+rVV10 left them after a search in PBEsol, and corrected for its size, with r²SCAN+rVV10's changes of energy in a larger supercell of 100 atoms at four k-points", "program": "Our DFT code, after the semilocal runs in VASP 6.6.1, with our own scripts for the search, the relaxations and the size correction", "known_error": "As it's run here, against 31 measured levels of 4d and 5d metals on a site (21 in Si or Ge), this method was 0.17 eV off on average, or 13% of the gap (32% at worst), and mostly too high, where guessing mid-gap is 25% off. Any that it didn't find in the gap (6) count as at its edge. That passed our mark. It gave no value for 2 more. For impurities of all sorts it missed our pass mark in Ge, since it lacked over a fifth of the levels and it often mistook the change from one guest to another: 30 levels were 23% of the gap off on average, and mostly too high. The tests of the method as it's run here weren't blind: the calculation, and our rules for which values count, were refined after results on those cases had been seen, though nothing was fitted to them."}, "values": {"host_band_gap_eV": 0.54, "stable_charges": null, "transition_levels": [{"charges": "0/-1", "above_valence_band_eV": null, "below_conduction_band_eV": null}, {"charges": "-1/-2", "above_valence_band_eV": null, "below_conduction_band_eV": null}]}}}, "explaining_quantities": {"about": "These are for the first supercell, and the charges that came out stable, except those whose energy is only an estimate. Each functional relaxes from the last one's structure, and stops once it's predicted to gain under 8 meV more (16 in r²SCAN, after its first step), so distances may be a few hundredths of an Å off its own minimum, or still the last one's. One k-point can split bonds that should be equal, by as much as 6% for a soft centre in a narrow gap, and so a splitting of that size doesn't show a real distortion. A guest's move off its site may be false too. Orbitals are Kohn–Sham ones at the supercell's one k-point, which misses the band edges, and count from that functional's own valence-band top with no correction for the cell's charge, so they aren't transition levels. The nearest atoms needn't all be bonded.", "host_band_edges_on_r²SCAN+rVV10's_structure_with_the_mean_potentials_aligned": {"r²SCAN+rVV10": {"valence_band_top_eV": 0.0, "conduction_band_bottom_eV": 0.52}, "HSE06": {"valence_band_top_eV": -0.11, "conduction_band_bottom_eV": 0.61}}, "host_static_permittivity_in_r²SCAN_principal_values": [39.2, 105.8, 105.8], "r²SCAN+rVV10": {"moments_and_shares": "within VASP's atomic spheres", "nearest_atoms_of_the_replaced_atom_Å": {"Te": [2.8, 2.86, 2.86, 3.17, 3.18, 3.23]}, "by_charge": {"0": {"is_settled": false, "nearest_atoms_Å": {"Te": [2.79, 2.8, 2.81, 2.99, 2.99, 3.08]}, "guest_off_its_site_Å": 0.13, "the_cell's_moment_μB": 2, "moment_on_the_guest_μB": 0.58, "highest_filled_orbital": {"eV": -0.24, "percent_on_the_guest": 18}, "lowest_empty_orbital": {"eV": -0.1, "percent_on_the_guest": 41}}, "-1": {"is_settled": false, "nearest_atoms_Å": {"Te": [2.76, 2.85, 2.85, 2.95, 3.05, 3.05]}, "guest_off_its_site_Å": 0.12, "largest_move_of_a_host_atom_Å": 0.16, "the_cell's_moment_μB": 1, "moment_on_the_guest_μB": 0.33, "highest_filled_orbital": {"eV": -0.15, "percent_on_the_guest": 25}, "lowest_empty_orbital": {"percent_on_the_guest": 40}}, "-2": {"is_settled": false, "nearest_atoms_Å": {"Te": [2.79, 2.79, 2.8, 2.97, 3.1, 3.11]}, "guest_off_its_site_Å": 0.11, "largest_move_of_a_host_atom_Å": 0.18, "the_cell's_moment_μB": 0, "highest_filled_orbital": {"eV": 0.08, "percent_on_the_guest": 42}, "lowest_empty_orbital": {"eV": 0.85, "percent_on_the_guest": 6}}}}, "HSE06": {"moments_and_shares": "Hirshfeld's and Voronoi's, in our DFT code", "nearest_atoms_of_the_replaced_atom_Å": {"Te": [2.8, 2.86, 2.86, 3.18, 3.18, 3.23]}, "by_charge": {"-1": {"is_settled": false, "nearest_atoms_Å": {"Te": [2.74, 2.85, 2.85, 2.96, 3.08, 3.09]}, "guest_off_its_site_Å": 0.1, "largest_move_of_a_host_atom_Å": 0.17, "the_cell's_moment_μB": 1, "moment_on_the_guest_μB": 0.41, "highest_filled_orbital": {"eV": -0.29, "percent_on_the_guest": 10}, "lowest_empty_orbital": {"eV": 0.45, "percent_on_the_guest": 31}}, "-2": {"is_settled": false, "nearest_atoms_Å": {"Te": [2.78, 2.79, 2.79, 2.98, 3.14, 3.15]}, "guest_off_its_site_Å": 0.13, "largest_move_of_a_host_atom_Å": 0.18, "the_cell's_moment_μB": 0, "highest_filled_orbital": {"eV": -0.04, "percent_on_the_guest": 24}, "lowest_empty_orbital": {"eV": 1.12, "percent_on_the_guest": 4}}}}, "DD-RSH-CAM": {"moments_and_shares": "Hirshfeld's and Voronoi's, in our DFT code", "nearest_atoms_of_the_replaced_atom_Å": {"Te": [2.81, 2.87, 2.87, 3.17, 3.17, 3.22]}, "by_charge": {"-1": {"is_settled": false, "nearest_atoms_Å": {"Te": [2.76, 2.88, 2.88, 2.96, 3.07, 3.07]}, "guest_off_its_site_Å": 0.1, "largest_move_of_a_host_atom_Å": 0.16, "the_cell's_moment_μB": 1, "moment_on_the_guest_μB": 0.46, "highest_filled_orbital": {"eV": -0.32, "percent_on_the_guest": 6}, "lowest_empty_orbital": {"eV": 0.38, "percent_on_the_guest": 30}}, "-2": {"is_settled": false, "nearest_atoms_Å": {"Te": [2.8, 2.8, 2.81, 2.97, 3.11, 3.12]}, "guest_off_its_site_Å": 0.12, "largest_move_of_a_host_atom_Å": 0.17, "the_cell's_moment_μB": 0, "highest_filled_orbital": {"eV": -0.1, "percent_on_the_guest": 20}, "lowest_empty_orbital": {"eV": 0.9, "percent_on_the_guest": 1}}}}}, "structure": {"host": {"relaxed_in": "r²SCAN+rVV10", "relaxed_by": "our DFT code", "cell": {"a": 4.171, "c": 10.808}, "sites": [["Ge", "3a", 0, 0, 0], ["Te", "3a", 0, 0, 0.4678]], "starting_structure": "a calculated one from the Materials Project"}, "defect_in_r²SCAN+rVV10": {"supercell_vectors_Å": [[0.0, 0.0, -10.808], [10.428, 6.021, -3.603], [0.0, -12.042, -3.603]], "the_16_nearest_atoms_from_the_guest_by_charge_Å": {"0, not settled": [["Te", -2.0, -1.15, 1.57], ["Te", 0.05, 2.35, 1.53], ["Te", 2.06, -1.13, 1.53], ["Te", 0.05, -2.31, -1.9], ["Te", -1.98, 1.2, -1.89], ["Te", 2.06, 1.19, -1.95], ["Ge", -2.08, 3.61, 0.14], ["Ge", 2.1, -3.61, 0.14], ["Ge", 2.07, 3.63, 0.12], ["Ge", 4.18, -0.02, 0.12], ["Ge", -2.1, -3.62, 0.14], ["Ge", -4.18, 0.0, 0.14], ["Ge", -2.07, -1.19, -3.48], ["Ge", 2.09, -1.21, -3.47], ["Ge", 0.0, 2.42, -3.47], ["Ge", -0.02, -2.39, 3.71]], "-1, not settled": [["Te", -2.01, -1.16, 1.49], ["Te", -0.01, 2.38, 1.57], ["Te", 2.06, -1.2, 1.57], ["Te", 1.95, 1.13, -1.91], ["Te", -0.03, -2.36, -1.94], ["Te", -2.06, 1.16, -1.93], ["Ge", 1.99, 3.61, 0.11], ["Ge", 4.12, -0.09, 0.1], ["Ge", 2.04, -3.64, 0.12], ["Ge", -2.13, 3.58, 0.13], ["Ge", 2.01, -1.24, -3.51], ["Ge", -2.15, -3.65, 0.11], ["Ge", -4.23, -0.04, 0.11], ["Ge", -0.07, 2.37, -3.51], ["Ge", -2.14, -1.23, -3.51], ["Ge", 2.0, 1.16, 3.68]], "-2, not settled": [["Te", -0.04, 2.36, 1.5], ["Te", -2.09, -1.21, 1.41], ["Te", 2.03, -1.23, 1.49], ["Te", 1.91, 1.1, -1.99], ["Te", -2.06, 1.15, -2.0], ["Te", -0.04, -2.38, -2.01], ["Ge", 1.96, 3.58, 0.04], ["Ge", 4.09, -0.1, 0.03], ["Ge", -2.15, 3.56, 0.05], ["Ge", 2.01, -3.65, 0.04], ["Ge", 1.99, 1.14, 3.57], ["Ge", -4.29, -0.11, 0.05], ["Ge", -2.23, -3.67, 0.05], ["Ge", -2.19, 1.12, 3.52], ["Ge", -0.09, 2.34, -3.6], ["Ge", -0.12, -2.46, 3.52]]}}}, "notes": {"on all the methods": ["Charges from +2 to −2 were calculated, in a supercell of 50 atoms whose images lie 10.8 Å apart. There, at one mean-value k-point, away from Γ, VASP relaxed 52 defect structures with PBEsol, and then, with r²SCAN+rVV10, the best at each charge that the defect held. A relaxation stops, often at its first step in the second functional, once it is predicted to gain under 4 meV more in the first or 8 meV in the second (16 after its first step), and that gain is counted. One that runs out of steps may have up to 50 meV left. The size correction (after Kumagai and Oba) uses a static permittivity of 39 to 106 by axis. Of the structures in PBEsol, 24 began from random distortions, at charges of +1, 0, −1 and −2. Where PBEsol left other forms near the best there, the lowest few were relaxed in r²SCAN+rVV10 too. That stage found no clearly lower state that is counted.", "An electron that might trap itself beside it wasn't sought.", "Only the nearest neighbours are listed, so longer bonds may be left out.", "Every value leaves out spin–orbit coupling, which in r²SCAN+rVV10 narrows the host's gap by 0.10 eV (20%).", "The host was relaxed with its symmetry kept. On a coarser k-mesh that both codes took, VASP's gap with the supercell's PAW files differs from our DFT code's in HSE06 by −0.020 eV (−2.7%), and in DD-RSH-CAM by +0.030 eV (+5.5%).", "DD-RSH-CAM's share of exact exchange comes from the electronic permittivity in r²SCAN, and wasn't made self-consistent. Fitted to the screening in the random-phase approximation on r²SCAN's bands, its inverse range is 1.21 Å⁻¹.", "The search can still miss a lower structure. In 91 settled defects of a random sample, twelve further random starting structures at each charge that they held lowered the least energy at some Fermi level by over 0.1 eV in 11, in r²SCAN's first supercell. The median of those falls was 0.4 eV (17% of the gap), and the largest 1.9 eV. Counting unstable charges too, 27 of 424 states fell by over 0.1 eV. This record's values include no such further random structures.", "To scale any error here, 0.1 eV is 14% of this crystal's gap in HSE06. The tests and other runs of ours that the methods' notes cite mostly used earlier builds of the programs."], "on r²SCAN+rVV10": ["Aligned by the mean electrostatic potential, HSE06's valence-band top lies 0.11 eV below r²SCAN+rVV10's, and its conduction-band bottom 0.09 eV above r²SCAN+rVV10's, whose gap is 0.52 eV with the supercell's settings. Unless it is said below, a deep level stays put while those edges move, so its depth changes by that edge's shift.", "With r²SCAN+rVV10, VASP also relaxed the states that are stable or nearly so in a larger supercell, of 100 atoms whose images lie 14.0 Å apart, and corrected them likewise. That changed their energies by −0.18 eV at 0, −0.08 eV at −1 and +0.02 eV at −2. In that cell they and the perfect crystal were last relaxed with four k-points in place of one, which by itself changed their energies by up to 0.01 eV, except that a state with a trapped or a widely spread carrier kept one, and takes that change from a state without it. One k-point had distorted the perfect crystal there, by 0.06 Å (root mean square), which the four undid. The first supercell keeps such a distortion, of 0.04 Å in r²SCAN+rVV10, so its structures are less sure. The results include those changes, while the structures and the relaxation that follows a capture are the first cell's. Any other charge takes the change of the nearest one that was repeated. Counting from the valence-band top, the first cell alone gave (0/−1) not settled; (−1/−2) at 0.15 eV. Not all of that is settled.", "At a charge of 0 and −1 the hole has a wide orbital made of the band's own states, so that hole's energy is counted from the valence-band top, and moves with it from r²SCAN to HSE06. It isn't clear whether one of its orbitals shifts with a band edge from r²SCAN to HSE06, which leaves its donor level and its acceptor level unsettled.", "At a charge of 0, with two unpaired electrons and 41% of the atoms' spin on one Pd, it has 6 Te at 2.79 to 3.08 Å, where Ge had 6 Te at 2.81 to 3.23 Å. At a charge of −1, with one unpaired electron and 45% of the atoms' spin on one Pd, it has 6 Te at 2.76 to 3.05 Å, where Ge had 6 Te at 2.81 to 3.23 Å. At a charge of −2, it has 6 Te at 2.79 to 3.11 Å, where Ge had 6 Te at 2.81 to 3.23 Å.", "The following capture's numbers are only for information, and aren't settled, since the energy of one of its two charges isn't. At a charge of −1 the defect can capture an electron from the conduction-band bottom, which frees 0.47 eV. The atoms then move, by 2.2 amu^½ Å in mass-weighted distance, and give 0.06 eV to phonons, so the emission peaks at 0.41 eV. They relax too little within the cell for the phonons' energy to be told from noise, but by a classical estimate the band is 0.14 eV wide at half its height at 300 K. As it came, that energy is 12 meV, for a Huang–Rhys factor of 5.2, which is only for information. The two states' parabolas cross 0.65 eV up, which is the classical barrier to capture without light. Any error in HSE06's gap passes into these energies.", "Where Pd has a partly filled d or f shell, its levels are less sure, since r²SCAN misplaces such a shell. The spin isn't settled, since in the first supercell, with no unpaired electrons the charge of 0 lies only about 0.05 eV higher than with two. At a charge of −2 the search's last stage found a form 0.3 eV lower in PBEsol. It isn't counted, since it moved atoms too far out for this cell, may have distorted the crystal as a whole, or didn't settle in r²SCAN+rVV10, so such a state isn't ruled out, and the energy and levels at that charge may be off by as much.", "At a charge of −2 a lower form was found that couldn't be counted, so its energy and levels aren't settled. That charge may be the lowest in mid-gap, so the energy there isn't settled.", "These numbers aren't settled, and are only for information. The charges that came out stable are 0, −1 and −2. With the Fermi level at the valence-band top, the formation energy came out at 1.61 eV at a charge of −2. Counted from the valence-band top, the runs put the level (0/−1) at 0.07 eV and the level (−1/−2) at 0.25 eV. In mid-gap the formation energy came out at 0.89 eV.", "With the Fermi level at the valence-band top, the formation energy is 2.01 eV at a charge of +2 and 1.61 eV at +1. By these runs those charges are never stable, and in a larger cell the defect may not keep them.", "The chemical potentials rest on energies at 0 K in r²SCAN+rVV10, by our DFT code, of the elements, the host and any competing phases, each relaxed within its symmetry and searched for lower magnetic states in small cells. Those phases were picked from lists of known and predicted crystals by earlier calculations and learned potentials' estimates, so one may have been missed. Unmeasured cells that seem to be only the host with a little of the guest weren't counted.", "The potentials depend on a compound of which our lists have no measured structure. If it isn't really so stable, the defect would usually cost less."], "on HSE06": ["Our DFT code then relaxed the perfect cell and six of the defect's structures in HSE06, on the same lattice but without dispersion forces. The perfect cell's atoms moved by up to 0.01 Å, which gained 0.01 eV, and the defect's structures were given the same moves beforehand. The valence-band top and the gap of 0.72 eV are HSE06's by our DFT code for the crystal's own cell, whose atoms were relaxed likewise, but on a k-mesh and with its symmetry kept. That hardly changed the gap.", "The study in r²SCAN has these doubts. At a charge of −2 a lower form was found that couldn't be counted, so its energy and levels aren't settled. That charge may be the lowest in mid-gap, so the energy there isn't settled. The hybrid started only from its structures, so a level beside a charge of −2 isn't settled here either.", "A carrier that is widely spread in r²SCAN isn't shown to be localised in the hybrid. In so small a cell such a hole's exchange with itself and the size correction tend to make its level too deep, and it may really be shallow.", "At each structure's end our DFT code searched for a lower electronic state, with the net spin free. The atoms were held in that search, so it can miss a state that is lower only once they have moved. For the states that count it found none more than 0.03 eV lower.", "With r²SCAN+rVV10, VASP also relaxed the states that are stable or nearly so in a larger supercell, of 100 atoms whose images lie 14.0 Å apart, and corrected them likewise. That changed their energies by −0.18 eV at 0, −0.08 eV at −1 and +0.02 eV at −2. In that cell they and the perfect crystal were last relaxed with four k-points in place of one, which by itself changed their energies by up to 0.01 eV, except that a state with a trapped or a widely spread carrier kept one, and takes that change from a state without it. One k-point had distorted the perfect crystal there, by 0.06 Å (root mean square), which the four undid. The first supercell keeps such a distortion, of 0.04 Å in r²SCAN+rVV10, so its structures are less sure. HSE06 wasn't run in that cell, and its energies at those charges are given the same changes. Any other charge takes the change of the nearest one that was repeated.", "As the Fermi level rises through the gap, the defect's charge seems to go from 0 to −1, then −2. (0/−1) isn't settled: at a charge of 0, a further hole may well be held like the one before it, but this method can't show by how much. (−1/−2) isn't settled, and came out 0.35 eV above the valence-band top and 0.37 eV below the conduction-band bottom. It isn't known whether the defect can turn positive.", "Counting from the valence-band top, the study from r²SCAN+rVV10's energies, in the same gap, has (0/−1) at 0.07 eV; (−1/−2) at 0.25 eV. Not all of that study's levels are settled.", "At a charge of −1, with one unpaired electron and 41% of the atoms' spin on one Pd, it has 6 Te at 2.74 to 3.09 Å, where Ge had 6 Te at 2.81 to 3.24 Å. At a charge of −2, it has 6 Te at 2.78 to 3.15 Å, where Ge had 6 Te at 2.81 to 3.24 Å.", "The defect's own relaxation in HSE06 gained 0.02 eV at +2, 0.01 eV at +1, 0.01 eV at 0, 0.02 eV at −1 and 0.02 eV at −2.", "The following capture's numbers are only for information, and aren't settled, since its level isn't. At a charge of −1 the defect can capture an electron from the conduction-band bottom, which frees 0.37 eV. The atoms then move, by 2.4 amu^½ Å in mass-weighted distance, and give 0.09 eV to phonons, so the emission peaks at 0.28 eV. They relax too little within the cell for the phonons' energy to be told from noise, but by a classical estimate the band is 0.16 eV wide at half its height at 300 K. As it came, that energy is 11 meV, for a Huang–Rhys factor of 7.8, which is only for information. The two states' parabolas cross 0.22 eV up, which is the classical barrier to capture without light. Any error in HSE06's gap passes into these energies.", "Where Pd has a partly filled d or f shell, its levels are less sure, since its starting structures and spins come from semilocal functionals, and a hybrid too can misplace such a shell. At a charge of −2 the search's last stage found a form 0.3 eV lower in PBEsol. It isn't counted, since it moved atoms too far out for this cell, may have distorted the crystal as a whole, or didn't settle in r²SCAN+rVV10, so such a state isn't ruled out, and the energy and levels at that charge may be off by as much.", "These further numbers aren't settled. By HSE06's own states, at +2, +1, 0, −1 and −2, (0/−1) lies 0.01 eV inside the valence band. The energy of so spread a hole depends on the cell. At its one k-point, the perfect crystal's highest filled level lies 0.47 eV below the valence-band top, and the hole gains up to 0.10 eV by exchange with itself."], "on DD-RSH-CAM": ["Our DFT code then relaxed the perfect cell and six of the defect's structures in DD-RSH-CAM, on the same lattice but without dispersion forces. The perfect cell's atoms moved by up to 0.01 Å, which gained 0.01 eV, and the defect's structures were given the same moves beforehand. The valence-band top and the gap of 0.54 eV are DD-RSH-CAM's by our DFT code for the crystal's own cell, whose atoms were relaxed likewise, but on a k-mesh and with its symmetry kept. That narrowed the gap by 0.01 eV. DD-RSH-CAM's share of exact exchange falls from 100% at short range to 3% at long range, which is the inverse of the crystal's electronic permittivity, and is half way between at 0.4 Å.", "The study in r²SCAN has these doubts. At a charge of −2 a lower form was found that couldn't be counted, so its energy and levels aren't settled. That charge may be the lowest in mid-gap, so the energy there isn't settled. The hybrid started only from its structures, so a level beside a charge of −2 isn't settled here either.", "At each structure's end our DFT code searched for a lower electronic state, with the net spin free. The atoms were held in that search, so it can miss a state that is lower only once they have moved. For the states that count it found none more than 0.03 eV lower.", "With r²SCAN+rVV10, VASP also relaxed the states that are stable or nearly so in a larger supercell, of 100 atoms whose images lie 14.0 Å apart, and corrected them likewise. That changed their energies by −0.18 eV at 0, −0.08 eV at −1 and +0.02 eV at −2. In that cell they and the perfect crystal were last relaxed with four k-points in place of one, which by itself changed their energies by up to 0.01 eV, except that a state with a trapped or a widely spread carrier kept one, and takes that change from a state without it. One k-point had distorted the perfect crystal there, by 0.06 Å (root mean square), which the four undid. The first supercell keeps such a distortion, of 0.04 Å in r²SCAN+rVV10, so its structures are less sure. DD-RSH-CAM wasn't run in that cell, and its energies at those charges are given the same changes. Any other charge takes the change of the nearest one that was repeated.", "As the Fermi level rises through the gap, the defect's charge seems to go from 0 to −1, then −2. (0/−1) isn't settled: at a charge of 0, a further hole may well be held like the one before it, but this method can't show by how much. (−1/−2) isn't settled, and came out 0.28 eV above the valence-band top and 0.26 eV below the conduction-band bottom. It isn't known whether the defect can turn positive.", "Counting from the valence-band top, the study from r²SCAN+rVV10's energies, in HSE06's gap of 0.7 eV, has (0/−1) at 0.07 eV; (−1/−2) at 0.25 eV. That puts (0/−1) 0.65 eV and (−1/−2) 0.47 eV below HSE06's conduction-band bottom. Not all of that study's levels are settled.", "At a charge of −1, with one unpaired electron and 46% of the atoms' spin on one Pd, it has 6 Te at 2.76 to 3.07 Å, where Ge had 6 Te at 2.82 to 3.22 Å. At a charge of −2, it has 6 Te at 2.80 to 3.12 Å, where Ge had 6 Te at 2.82 to 3.22 Å.", "In DD-RSH-CAM some of the charge is in a band at a charge of +1, so that state is left out.", "The defect's own relaxation in DD-RSH-CAM gained 0.02 eV at +2, 0.01 eV at 0, 0.01 eV at −1 and 0.01 eV at −2.", "The following capture's numbers are only for information, and aren't settled, since its level isn't. At a charge of −2 the defect can capture a hole from the valence-band top, which frees 0.28 eV. The atoms then move, by 2.3 amu^½ Å in mass-weighted distance, and give 0.07 eV to phonons, so the emission peaks at 0.21 eV. Of that relaxation, 0.02 eV is the correction for the cell's size, mostly for the ions' polarisation beyond it. The motion and its forces are only those within the cell. They relax too little within the cell for the phonons' energy to be told from noise, but by a classical estimate the band is 0.15 eV wide at half its height at 300 K. As it came, that energy is 13 meV, for a Huang–Rhys factor of 5.7, which is only for information. The two states' parabolas cross 0.14 eV up, which is the classical barrier to capture without light. Any error in DD-RSH-CAM's gap passes into these energies.", "Where Pd has a partly filled d or f shell, its levels are less sure, since its starting structures and spins come from semilocal functionals, and a hybrid too can misplace such a shell. At a charge of −2 the search's last stage found a form 0.3 eV lower in PBEsol. It isn't counted, since it moved atoms too far out for this cell, may have distorted the crystal as a whole, or didn't settle in r²SCAN+rVV10, so such a state isn't ruled out, and the energy and levels at that charge may be off by as much. That near the conduction-band bottom, and at so high a charge, (−1/−2) may not lie in the gap at all, given the error of the correction for the cell's size.", "These further numbers aren't settled. By DD-RSH-CAM's own states, at +2, +1, 0, −1 and −2, (0/−1) lies 0.09 eV inside the valence band. The energy of so spread a hole depends on the cell. At its one k-point, the perfect crystal's highest filled level lies 0.46 eV below the valence-band top, and the hole gains up to 0.05 eV by exchange with itself."]}, "run_times": ["HSE06 single point, with a search for lower states, in our DFT code, 2 runs (50 atoms): 9 to 11 s each on one H200.", "HSE06 relaxation, with a search for lower states, in our DFT code, 7 runs (50 atoms): 14 to 31 s each on one H200.", "HSE06 band edges of the host in our DFT code, 2 runs (2 atoms): 7 to 10 s each on 16 vCPUs (AMD EPYC).", "HSE06 relaxation of the host's own cell in our DFT code (2 atoms): 12 s on 8 vCPUs (AMD EPYC).", "DD-RSH-CAM single point, with a search for lower states, in our DFT code, 2 runs (50 atoms): 24 to 33 s each on one H200.", "DD-RSH-CAM relaxation, with a search for lower states, in our DFT code, 7 runs (50 atoms): 12 to 58 s each on one H200.", "DD-RSH-CAM band edges of the host in our DFT code, 2 runs (2 atoms): 10 to 13 s each on 16 vCPUs (AMD EPYC).", "DD-RSH-CAM relaxation of the host's own cell in our DFT code (2 atoms): 9 s on 8 vCPUs (AMD EPYC).", "HSE06 single point of a reference in our DFT code, 2 runs (1 to 2 atoms): 12 to 18 s each on 8 vCPUs (AMD EPYC).", "r²SCAN+rVV10 single point, with a search for lower states, in our DFT code, 4 runs (50 atoms): 38 to 100 s each on 8 vCPUs (AMD EPYC).", "r²SCAN+rVV10 single point of a reference in our DFT code, 2 runs (1 to 2 atoms): 4 to 8 s each on 8 vCPUs (Intel Xeon)."]}